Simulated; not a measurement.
{"formula": "RbBiCl4", "space_group": "C2/c", "property": "relaxed structure and formation energy", "method": {"name": "r²SCAN+rVV10", "program": "dft"}, "notes": ["A learned potential took the relaxation's first steps, and DFT finished it. No distortion of lower symmetry was looked for, except any that an order of spins or orbitals brings, so the crystal may be unstable against one.", "The values with spin–orbit coupling rest on a further run, with no atom moved. All the others leave it out. In our tests on four compounds of Pb, formation energies lay 0.12 eV per atom below measured enthalpies on average without the coupling, and 0.03 below with it.", "The hull is built from a list of measured and predicted phases of these elements, in the same method. Most of those were relaxed by a learned potential and then loosely by DFT, which in a few left the potential's cell as it was.", "Without spin–orbit coupling, which lowers free atoms of Tl, Pb, Bi and Po, the cohesive energy is too high.", "A label such as Cl1 counts that element's sites, in the structure's order.", "The formation energy is relative to bcc Rb, rhombohedral Bi and Cl₂ molecules.", "Our list of phases has no other structure of this formula, so none was compared.", "Without spin–orbit coupling, the gap in r²SCAN+rVV10 of a compound of Pb, Bi or Po can be far wider than the real one, as it is in PbTe and Bi₂Te₃.", "With spin–orbit coupling a gap in r²SCAN+rVV10 is usually too narrow, so it needn't be nearer the real one than the gap without."], "caution": "Some of these results are doubtful; see the notes after them.", "structure": {"cell": {"a": 7.214, "b": 18.798, "c": 6.163, "beta": 101.88}, "sites": [["Rb", "4e", 0, 0.1829, 0.25], ["Bi", "4e", 0, 0.4278, 0.25], ["Cl", "8f", 0.2185, 0.4525, 0.6582], ["Cl", "8f", 0.2389, 0.3294, 0.1853]], "relaxed_in": "r²SCAN+rVV10", "before_relaxation": {"source": "a calculated one from the Open Quantum Materials Database", "space_group": "C2/c", "cell": {"a": 8.618, "b": 17.729, "c": 6.957, "beta": 115.14}, "sites": [["Rb", "4e", 0, 0.1752, 0.25], ["Bi", "4e", 0, 0.4318, 0.25], ["Cl", "8f", 0.195, 0.446, 0.6814], ["Cl", "8f", 0.2144, 0.3296, 0.2379]]}}, "values": {"formation_energy_eV_per_atom": -1.594, "energy_above_hull_meV_per_atom": 51, "cohesive_energy_eV_per_atom": 3.03, "band_gap_eV": 3.97, "gap_is_direct": true, "least_direct_gap_eV": 3.97, "density_g_per_cm3": 3.54, "volume_Å3_per_atom": 34.08, "magnetic_order": "none", "formation_energy_with_spin_orbit_eV_per_atom": -1.521, "band_gap_with_spin_orbit_eV": 3.02, "least_direct_gap_with_spin_orbit_eV": 3.06, "dimensions_of_bonding": 3, "is_polar": false, "nearest_neighbours_Å": {"Bi–Cl": 2.62, "Rb–Cl": 3.23}, "neighbours": {"Rb": "8 Cl at 3.23 to 3.61 Å", "Bi": "6 Cl (2 at 2.62, 2 at 2.72 and 2 at 2.87 Å) [BiCl₆ octahedron, angles 77 to 105°]", "Cl1": "2 Bi at 2.72 and 2.87 Å (95° apart) and 1 Rb at 3.23 Å", "Cl2": "1 Bi at 2.62 Å and 3 Rb (1 at 3.32, 1 at 3.59 and 1 at 3.61 Å)"}, "lowest_mixture_of_other_formulas": [{"formula": "RbBi2Cl7", "space_group": "P-1", "share_of_atoms": 0.556, "formation_energy_eV_per_atom": -1.485, "structure_is_by_analogy": true}, {"formula": "Rb2BiCl5", "space_group": "Pnma", "share_of_atoms": 0.444, "formation_energy_eV_per_atom": -1.843, "structure_is_from": "Alexandria"}], "energy_above_that_mixture_meV_per_atom": 51}, "notes_on_the_results": {"notes": ["The crystal's relaxation moved far from the starting structure.", "Through its 6 Cl, Bi shares edges with 2 Bi. That count leaves out Rb.", "No moments survive from a start with parallel spins.", "The band gap is direct, at a point near k = (0.56, 0, −0.05). The conduction bands are as low at the zone-boundary point k = (0.5, 0.5, 0), to within 0.01 eV. Here k is in the reciprocal axes of the conventional cell."], "on_the_method": {"known_error": "On compounds with a large volume per atom in our tests, it missed measured formation enthalpies by 0.06 eV per atom and volumes by 1.7% on average. Its competing phases and elements may have used any of our builds. Put on one zero, their energies agreed within 0.13 meV per atom in nine of ten, but about one magnetic run in fifty ended in another state."}}, "run_times": {"relaxation_and_ground_state": ["The learned potential PET-MAD, first guess at the structure, which DFT may not use (12 atoms): 13 s on 4 vCPUs (Intel Xeon).", "r²SCAN+rVV10 single point, 2 runs (12 atoms): 8 s (20 k-points) and 20 s (24 k-points, spin-polarised) on 4 vCPUs (Intel Xeon).", "r²SCAN+rVV10 single point (12 atoms, 90 k-points): 10 s on 16 vCPUs (Intel Xeon).", "r²SCAN+rVV10 relaxation, 2 runs (12 atoms, 24 k-points): 4 s (2 steps) and 9 s (13 steps) on 16 vCPUs.", "r²SCAN+rVV10 single point with band energies, 3 runs (12 atoms, 24 k-points): from 6 s (bands at 43 k-points) to 9 s (bands at 82 k-points) on 16 vCPUs, summing to 21 s.", "r²SCAN+rVV10+SOC single point with band energies, 2 runs (12 atoms, 20 k-points): 10 s (with a search for the band edges over many further k-points) and 16 s (bands at 15 k-points) on 16 vCPUs.", "Together these used 21 vCPU-minutes."]}}